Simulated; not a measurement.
{"fragment": "BOCH(CH2N(CH3)2)(CH3)", "formula": "BC5H12NO", "face": "Ni(111)", "about": "Part of a network of reactions for the thermal atomic layer deposition of Ni on itself. The slab was cut from the crystal at rev-vdW-DF2's lattice (a = 3.497 Å), and is 6.1 Å thick, with its lowest 50% of atoms held. It's a magnet in rev-vdW-DF2, with up to 0.7 μB on an atom, and the learned potentials that proposed its structures take no spin. In rev-vdW-DF2's tests of this slab with Cl, CO and an adatom, a finer k-mesh than the energies' moved an energy of adsorption by up to 0.01 eV (0.8%), a wider cell (where the site was the same) by 0.007 eV (0.4%), and more held layers by 0.01 eV (0.6%), where the percentages are of those energies' mean size. r²SCAN+rVV10 makes the clean slab a stronger magnet than rev-vdW-DF2 does (0.81 μB an atom against 0.65), and can stand apart on it: counted from CH₄ and H₂, it puts a C atom 0.48 eV higher, against at most 0.13 on the pure metals without spin.", "method": "Plane-wave PAW DFT. rev-vdW-DF2 made the structures and vibrations, from starts that learned potentials proposed, and r²SCAN+rVV10, optB88-vdW and RPBE are single points on those structures. optB88-vdW is close kin to rev-vdW-DF2, so their agreement shows little, and RPBE has no dispersion, so it binds large fragments too weakly. A star marks what is adsorbed. Each fragment is alone in its cell on a clean face, where a film that grows is crowded and rough. Energies are electronic, with no zero-point energy unless they say so. The slab is Ni64, with its lowest 32 atoms held, in a cell of 0.85 nm² by 25 Å, with a dipole correction. Its k-mesh is 2×2 shifted for structures and 3×3 shifted for energies, which are extrapolated from a Gaussian smearing of 0.2 eV. Each energy had a search for lower electronic states. rev-vdW-DF2's also tested for a magnet, and the other methods have spin only where it found one. Free molecules and solids were relaxed in rev-vdW-DF2 too, in cells and meshes of their own, and each method has one cutoff for them and the slab. Atoms count as bonded within 1.22 times the sum of their covalent radii plus 0.1 Å, and hollows of different stacking aren't told apart. Wavenumbers are with the slab held still, so by the reduced mass the stretch of a bond to one of its atoms is too low, by up to about half where that atom is much the lighter.", "search": "The learned potential PET-MAD relaxed 112 starts, which were made by docking it at random sites. It then tried 96 changes to the lowest. Another learned potential relaxed 144 more starts. DFT relaxed 3 of the proposed structures.", "known_errors": ["Against 9 binding energies of H, O and small molecules on Ru, Rh and Ir, derived from measurements, the mean absolute error was 0.33 eV (29% of the mean size) in rev-vdW-DF2, 0.49 (43%) in r²SCAN+rVV10, 0.33 (29%) in optB88-vdW and 0.29 (25%) in RPBE. In rev-vdW-DF2, all of them were too strong. RPBE's error is mostly that of NH₃ and two alkanes, which it binds too weakly or not at all. In rev-vdW-DF2, 7 differences between them of over 0.2 eV (0.61 on average) were 25% off, and 100% had the right sign. So rev-vdW-DF2 missed our pass mark (0.2 eV and 25%, with differences under 50% off and 85% right in sign). Trends between faces are barely tested. No measured case had a halogen, a precursor or a large ligand, or was on Mo or a compound.", "A random 75 early fragments were searched again, about three times as hard and from another seed. In rev-vdW-DF2 that found a state over 0.1 eV lower (3% of a mean formation energy) in 6 of them, by at most 0.8 eV. The larger ones among them had had about 50 to 65 starts on PET-MAD, where later ones have 112."], "first_starts_that_became_something_else_on_PET-MAD": {"cyclo[BN(CH3)2CH2CH(CH3)O]*": 2}, "formation_energy_eV": {"reaction": "BH3(g) + H2O(g) + 5 CH4(g) + NH3(g) → BOCH(CH2N(CH3)2)(CH3)* + 8 H2(g)", "rev-vdW-DF2": 1.16, "r²SCAN+rVV10": 1.64, "optB88-vdW": 1.08, "RPBE": 4.03, "range": "2.95 eV, 149% of their mean size (0.56 eV without RPBE)", "signs": "agree"}, "in_rev-vdW-DF2": {"bonded": "B to 3 Ni; N to 1 Ni", "bonds_to_the_slab_Å": {"B1–Ni(s)": [1.96, 1.99, 1.99], "N12–Ni(s)": [2.19]}, "own_bonds_Å": {"B1–O2": 1.35, "O2–C3": 1.46, "C3–C5": 1.51, "C3–C9": 1.54, "C9–N12": 1.49, "N12–C13": 1.48, "N12–C17": 1.48}, "bader_charge_e": 0.15, "bader_charges_e": {"B1": 0.87, "O2": -1.32, "C3": 0.45, "C5": 0.04, "C9": 0.29, "N12": -0.91, "C13": 0.28, "C17": 0.27}, "work_function_eV": {"clean": 5.33, "with_it": 3.89}, "d_band_centre_of_the_bonded_atoms_when_clean_eV": -1.46, "moment_of_the_cell_μB": {"clean": 41.45, "with_it": 40.05}, "largest_move_of_a_slab_atom_Å": 0.3, "wavenumbers_cm-1": "64 70 90 130 138 160 205 230 240 280 296 300 322 342 378 407 436 479 489 537 820 829 896 904 976 998 1020 1073 1090 1113 1141 1157 1209 1258 1267 1294 1332 1355 1364 1380 1403 1414 1422 1425 1433 1435 1444 1449 2800 2869 2873 2880 2950 2958 2980 2981 2998 3018 3019 3028", "poses_and_their_eV_above_it_on_the_structures_mesh": [["B to 3 Ni; N to 1 Ni", 0.0], ["B to 3 Ni; N to 1 Ni", 0.05]], "structure_Å": "B1 0.00 0.00 1.38; O2 0.21 0.19 2.70; C3 1.20 1.18 3.10; H4 1.98 1.21 2.30; C5 1.81 0.71 4.40; H6 2.28 -0.28 4.25; H7 2.58 1.42 4.74; H8 1.04 0.62 5.18; C9 0.51 2.56 3.18; H10 0.40 2.84 4.24; H11 -0.49 2.49 2.73; N12 1.22 3.68 2.49; C13 2.60 3.81 3.00; H14 3.21 2.93 2.72; H15 2.59 3.90 4.11; H16 3.07 4.70 2.57; C17 0.49 4.92 2.86; H18 0.51 5.05 3.96; H19 -0.55 4.85 2.52; H20 0.97 5.78 2.38; Ni(s) -1.25 -0.75 0.07; Ni(s) -0.03 1.42 -0.02; Ni(s) 1.23 -0.75 0.01; Ni(s) 1.22 3.54 0.30"}, "run_times": ["a search for a fragment's poses with the learned potential PET-MAD (84 atoms): 1,136 s on 16 vCPUs (Intel Xeon).", "relaxations with a learned potential, and not DFT (84 atoms): 27 s on one shared H100.", "rev-vdW-DF2 relaxation of a slab, 4 runs (64 to 84 atoms): 78 to 688 s each on 16 vCPUs (AMD EPYC, Intel Xeon).", "rev-vdW-DF2 single point on a slab, with a search for lower electronic states, 3 runs (64 to 84 atoms): 123 to 241 s each on 16 vCPUs (AMD EPYC, Intel Xeon).", "r²SCAN+rVV10 single point on a slab, with a search for lower electronic states, 2 runs (64 to 84 atoms): 859 to 1,166 s each on 16 vCPUs (AMD EPYC, Intel Xeon).", "optB88-vdW single point on a slab, with a search for lower electronic states, 2 runs (64 to 84 atoms): 197 to 463 s each on 16 vCPUs (AMD EPYC, Intel Xeon).", "RPBE single point on a slab, with a search for lower electronic states, 2 runs (64 to 84 atoms): 187 to 254 s each on 16 vCPUs (Intel Xeon).", "rev-vdW-DF2 force constants of an adsorbate by finite differences in the DFT code, 4 runs (84 atoms): 653 to 1,121 s each on 16 vCPUs (AMD EPYC)."]}